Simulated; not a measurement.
{"formula": "FeCo3", "space_group": "Fm-3m", "property": "Raman spectrum", "method": {"name": "harmonic modes at Γ, from force constants by displacements in r²SCAN", "program": "The DFT code, with our own scripts for the modes and their symmetries", "known_error": "In our tests on 8 metals, half of 23 measured Raman lines were met within 2.1%, but three were 13 to 15% off."}, "notes": ["The lines' areas aren't calculated.", "Scattering by magnons is left out.", "The k-points can move a metal's low modes far: in our tests a denser mesh raised one by half in one metal, and made a large imaginary one real in another.", "The remaining notes are on the crystal's structure and ground state.", "r²SCAN puts the magnetic metals Cr, Fe and Co too low in energy beside many of their compounds, so one that has been made can seem unstable, most of all where that element is among its competing phases.", "r²SCAN can give a metal moments that are too large, or that the real one lacks, and can choose the wrong order."], "caution": "Some of these results are doubtful; see the notes after them.", "structure": {"cell": {"a": 5.634}, "sites": [["Fe", "4a", 0, 0, 0], ["Co", "4b", 0.5, 0.5, 0.5], ["Co", "8c", 0.25, 0.25, 0.25]], "relaxed_in": "r²SCAN", "starting_structure": "an ordered model of a disordered alloy, made by putting other elements into a structure from the Materials Project or the Crystallography Open Database and relaxing it with the learned potential PET-OMat"}, "values": {"lines_allowed_by_symmetry": 1, "strongest_line_cm-1": 241, "strongest_line_percent_of_area": null, "strongest_line_efficiency_1e-9_per_cm_per_sr": null, "total_efficiency_1e-9_per_cm_per_sr": null, "lines": [{"frequency_cm-1": 241, "symmetry": "T2g", "kinetic_energy_and_motion": "Co 100%"}], "optical_modes_by_where_symmetry_allows_them": {"Raman": "T2g", "infrared": "2T1u"}}, "ground_state": {"method": "r²SCAN", "program": "dft", "energy_above_hull_meV_per_atom": 29, "magnetic_order": "ferromagnetic"}, "notes_on_the_results": {"notes": ["In r²SCAN the crystal has no gap, so any laser would be in resonance.", "A separate calculation of its harmonic spectrum, by frozen waves, found no imaginary mode at its own wavevectors."]}, "run_times": {"this_property": ["r²SCAN finite-difference Γ-point phonons with their ground state (4 atoms, 17×17×17 k-mesh, spin-polarised): 72 s on 16 vCPUs (AMD EPYC)."]}}